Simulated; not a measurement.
{"formula": "Mg2P2Se6", "space_group": "R-3", "property": "vacancy", "of": {"defect": "Se vacancy", "charge": 0}, "method": {"name": "r²SCAN+rVV10 supercell, relaxed in a fixed cell", "program": "dft", "known_error": "In 25 pure metals the vacancy's energy was 0.3 eV from the measured one on average and up to 1.1 eV off, and five vacancies other than O's in compounds with a gap were 0.2 to 1.1 eV too low; no alloy or metallic compound was checked, and of magnetic compounds only two oxides, whose O vacancies were 0.3 and 0.9 eV too high."}, "notes": ["It is in a supercell of 70 atoms that repeats every 11.9 Å.", "In the compound the chemical potential of Se is at most its element's, and wherever it is lower, the vacancy costs less by as much.", "Only the neutral defect was calculated, though in a crystal with a gap a charged one may cost less.", "The remaining notes are on the crystal's structure and ground state.", "The gap in r²SCAN+rVV10 is typically 20 to 30% too narrow, by our tests."], "values": {"formation_energy_with_its_atom_put_in_its_element_eV": 1.31, "the_same_with_no_atom_moved_eV": 1.76, "element_as": "trigonal Se (space group P3_121)", "change_of_net_moment_muB": 0.0}, "structure": {"cell": {"a": 6.394, "c": 20.234}, "sites": [["Mg", "6c", 0, 0, 0.1678], ["P", "6c", 0, 0, 0.4451], ["Se", "18f", 0.0016, 0.3384, 0.2514]], "relaxed_in": "r²SCAN+rVV10", "starting_structure": "a measured one from the Crystallography Open Database"}, "ground_state": {"method": "r²SCAN+rVV10", "program": "dft", "energy_above_hull_meV_per_atom": 0, "magnetic_order": "none"}, "notes_on_the_results": {"notes": ["Relaxing moves the nearest atom, P, by 0.26 Å inwards.", "The crystal's gap in r²SCAN+rVV10 is 2.44 eV, and the vacancy leaves no level deep in it, and no free electrons or holes. Its filled levels lie in the valence band or near it, so any electrons that it frees lie that low, which doesn't rule out a deep donor.", "A learned potential (PET-OMat) gave DFT its first guess, and found no other low minimum by pushing the atoms around this vacancy."]}, "run_times": {"this_property": ["The learned potential PET-OMat, relaxations of a supercell with a vacancy (69 atoms, 1 defect position): 45 s on 16 vCPUs (AMD EPYC).", "r²SCAN+rVV10 relaxation in a fixed cell, 2 runs (4 k-points, 5 steps): 39 s (69 atoms) and 42 s (70 atoms) on 16 vCPUs (AMD EPYC).", "r²SCAN+rVV10 single point, 4 runs (69 atoms): from 23 s (4 k-points) to 1.7 min (3×3×3 k-mesh) on 16 vCPUs (AMD EPYC), summing to 3.8 min.", "r²SCAN+rVV10 single point, 2 runs (10 atoms): 7 s (28 k-points) and 13 s (189 k-points) on 4 vCPUs (AMD EPYC).", "Together these used 95 vCPU-minutes.", "Its runs, timed or not, include those on the perfect crystal, but not any shared ones behind its element's energy."]}}